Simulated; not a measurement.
{"formula": "Zr4Cu3Ga", "space_group": "Pmm2", "property": "plasma frequency and Fermi velocity", "method": {"name": "r²SCAN", "program": "The DFT code and BoltzTraP2 26.3.1", "known_error": "In our tests on 28 metals, its plasma frequencies missed the measured ones by 13% in the median and were mostly too high, most of all in the magnets Fe and FeSn, at 1.7 and 2.6 times the measured."}, "notes": ["BoltzTraP2 interpolated the bands from 264 irreducible k-points. The sums over the Fermi surface are at 300 K, without spin–orbit coupling. The plasma frequency is Drude's, unscreened. All electrons are taken to have one mean free path λ, which isn't calculated. Correlations that make electrons heavier are left out.", "These are the figures of the magnetic order that is given, and can change much with that order."], "caution": "The crystal's structure or ground state is in some doubt; see the notes after the results.", "values": {"plasma_frequency_eV": 3.0, "rms_fermi_velocity_1e5_m_per_s": 2.63, "resistivity_times_mean_free_path_1e-16_ohm_m2": 15.5, "lowest_plasma_frequency_eV": 2.03, "highest_plasma_frequency_eV": 3.54, "resistivity_times_mean_free_path_along_best_axis_1e-16_ohm_m2": 11.7, "resistivity_times_mean_free_path_along_worst_axis_1e-16_ohm_m2": 33.2, "spin_polarisation_of_current_percent": 6}, "structure": {"cell": {"a": 3.358, "b": 4.088, "c": 10.439}, "sites": [["Zr", "1a", 0, 0, 0], ["Zr", "1b", 0, 0.5, 0.315], ["Zr", "1c", 0.5, 0, 0.5085], ["Zr", "1d", 0.5, 0.5, 0.8045], ["Cu", "1a", 0, 0, 0.7268], ["Cu", "1b", 0, 0.5, 0.5864], ["Cu", "1c", 0.5, 0, 0.2293], ["Ga", "1d", 0.5, 0.5, 0.086]], "relaxed_in": "r²SCAN", "starting_structure": "a calculated one from the Alexandria database"}, "ground_state": {"method": "r²SCAN", "program": "dft", "energy_above_hull_meV_per_atom": 55, "magnetic_order": "ferromagnetic", "kind_of_order_is_decided_in_this_method": false}, "notes_on_the_results": {"notes": ["The plasma frequency is 3.54 eV along a, 3.21 along b and 2.03 along c, with a root mean square of 3.00.", "The resistivity times λ is 11.7 × 10⁻¹⁶ Ω m² along a, 12.8 along b and 33.2 along c, with a harmonic mean of 15.5.", "The mean plasma frequency is 2.18 eV for the majority spin and 2.06 eV for the minority spin, which add in squares. In these sums the two spins have 0.44 and 0.45 states per eV and atom, with root-mean-square velocities of 2.73 and 2.53 × 10⁵ m/s. With one relaxation time, the current's spin polarisation is 6%, in favour of the majority spin.", "The remaining notes are on the crystal's structure and ground state.", "The magnetic order is undecided, since the lowest states are too close to rank with confidence. DFT often gives a metal weak moments that the real one lacks, so this one's may not be real."]}, "run_times": {"this_property": ["r²SCAN single point with band energies, 3 runs (8 atoms, 594 k-points, spin-polarised): from 36 s (bands at 100 k-points) to 56 s (bands at 320 k-points) on 16 vCPUs (AMD EPYC), summing to 2.4 min.", "BoltzTraP2, band interpolation and Boltzmann transport, 2 runs (8 atoms): 6 s (16 bands, 100 irreducible k-points) and 8 s (17 bands, 264 irreducible k-points) on 4 vCPUs (AMD EPYC).", "Together these used 39 vCPU-minutes."]}}